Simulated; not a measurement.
{"material": "ErSi on Ga₂AsP(001)", "family": "semiconductors under one contact", "design": {"semiconductor": "Ga2AsP", "face": "(001)", "contact": "ErSi"}, "name": "ErSi on Ga₂AsP(001)", "semiconductor": "Ga2AsP", "semiconductor_face": "(001)", "contact": "ErSi", "contact_structure": "CrB type", "contact_space_group": "Cmcm", "spin": "none, so any magnetic order is left out", "terminating_element": null, "segregated_element": null, "method": "Periodic cells of alternating semiconductor and contact, each with two interfaces and its own orientation of the contact, which takes the strain. The learned potential PET-MAD chose each cell's endings and arrangement. Our DFT code then relaxed all but the semiconductor's middle in r²SCAN (PAW, 480 eV). A barrier joins r²SCAN's Fermi level to the bulk's HSE06 band edges through the electrostatic potential in that middle, with spin–orbit coupling in the valence edge. It and the interface energy are means of the cell's two interfaces. The interface energy is against the bulk semiconductor and the strained contact, whose strain energy is the learned potential's, at the chemical potentials given, which are in the middle of any range that is left free, and against the pure element for any added atoms. That with no reservoir has each cell at the potentials that favour it least, of those that the two crystals allow with the difference between the two mixed elements held as given. A relaxation has settled once its forces are under 0.12 eV/Å and the next step promises under 0.03 eV, or once they are under 0.35 eV/Å and two steps have gained under 0.03 eV.", "check_against_measurements": {"summary": "The calculated electron barriers were compared with 84 published values, for cleanly laid metals and a few silicides on 16 semiconductors, and their difference between two semiconductors under one contact was 0.42 eV off (root mean square), or 0.38 eV without two partly finished cases. Diamond, SiC, GaN and ZnO were then set aside, as their barriers had been 0.6 to 1.2 eV off in separate checks of changing the contact, and on the other eleven it was 0.30 eV off, against 0.58 eV for predicting none, with barriers that were 0.16 eV too low on average, and nearly 0.4 eV on ZnS, ZnTe and CdTe. The difference between two contacts on one III–V crystal was worse than predicting none, and so was that between two nitrides or other such compounds on Si or Ge. On Ge, counting a later comparison, six of the seven contacts that were calculated under 0.35 eV measure 0.49 to 0.60. The ordered alloys, InAs, GaSb, AlSb, AlP, BP, BAs, BeTe, CdSe, the polar faces of CdS, compound contacts on any of these but Si and Ge, hole barriers, interface energies and the effect of changing the face are unchecked.", "properties": {"electron barrier": {"bar": "missed, with an error in a change of 0.42 eV, against a bar of 0.40 and 1.50 for predicting no change, once two partly finished cases are counted", "least_change_taken_as_resolved": "0.45 eV"}}, "failed": {"a barrier's change between two contacts on one III–V crystal": "an error in a change of 0.22 eV, against a bar of 0.40 and 0.17 for predicting no change", "a barrier's change between two nitrides or other such compounds on Si or Ge": "an error in a change of 0.36 eV, against a bar of 0.40 and 0.26 for predicting no change"}}, "known_limit": "Where our DFT code holds a lanthanide's 4f shell in the core, it uses pslibrary's PAW files with an added f projector. That projector was set by agreement with VASP, so a repeat in VASP isn't wholly independent.", "notes": ["arsenic's chemical potential is against its layers as r²SCAN relaxed them, which lie much further apart than in grey arsenic", "the 4f electrons of Er are held in the core, as for a trivalent atom", "every interface is clean and at 0 K; the search lets the outer 3 to 4 Å of each crystal mix, which for a reactive metal can take up most or all of the contact, as that may be only 11 Å thick", "the search is short and can miss the lowest arrangement, and the barriers have no image lowering or band bending", "the k-mesh is shifted to leave out the zone's centre, so states at a band's very edge aren't sampled; a negative barrier means that the Fermi level lies in the band, and its size is rough", "VASP supplied the band edges' small steps from the k-mesh to the true extrema, and the spin–orbit shift", "the learned potential was given Y in place of Er", "the two mixed elements' chemical potentials differ as the energies of formation of GaAs and GaP do, or as nearly as the contact allows", "Ga₂AsP is an ordered crystal, which stands for the alloy with equal parts"], "caution": "Some of these results are doubtful; see the notes after them.", "electron_barrier_eV": 0.65, "hole_barrier_eV": 1.16, "hse06_band_gap_eV": 1.81, "interface_energy_J_per_m2": -0.84, "interface_energy_with_no_reservoir_J_per_m2": 0.5, "values_are": "means over the cells", "cells_without_a_result": 0, "barrier_standard_error_eV": 0.11, "barrier_standard_error_is": "from the difference between a cell's two interfaces", "chemical_potentials_against_the_elements_eV": {"Ga": -0.44, "As": -0.44, "P": -0.59, "Er": -0.9, "Si": -0.9}, "cells": [{"contact_face": "(010)", "contact_strains_percent": [3.6, -6.9], "area_angstrom2": 77.2, "formula": "As25Er32Ga45P25Si20", "electron_barrier_eV": 0.6, "hole_barrier_eV": 1.21, "interface_energy_J_per_m2": -0.92, "rough_electron_barriers_at_the_semiconductors_upper_and_lower_faces_from_the_field_in_its_middle_eV": [0.53, 0.66], "k_mesh": [4, 4, 1], "largest_force_eV_per_angstrom": 0.095, "relaxation_settled": true, "thickest_mixed_layer_angstrom": 2.7, "contact_atoms": 52, "contact_atoms_over_3.6_angstrom_from_the_semiconductors": 30, "structure_from_the_learned_potential": {"lattice_angstrom": [[-7.861, 3.931, 0.0], [-3.93, -7.861, 0.0], [3.793, 2.85, 41.031]], "species": ["Si", "Si", "Si", "Si", "Si", "Er", "Er", "Er", "Er", "Er", "Er", "Er", "Er", "Er", "Er", "P", "P", "P", "P", "P", "Ga", "Ga", "Ga", "Ga", "Ga", "Er", "As", "As", "As", "As", "As", "Ga", "Ga", "Ga", "Ga", "Ga", "P", "P", "P", "P", "P", "Ga", "Ga", "Ga", "Ga", "Ga", "As", "As", "As", "As", "As", "Ga", "Ga", "Ga", "Ga", "Ga", "P", "P", "P", "P", "P", "Ga", "Ga", "Ga", "Ga", "Ga", "As", "As", "As", "As", "As", "Ga", "Ga", "Ga", "Ga", "Ga", "P", "P", "P", "P", "P", "Ga", "Ga", "Ga", "Ga", "Ga", "As", "As", "As", "As", "As", "Ga", "Ga", "Ga", "Ga", "Ga", "P", "P", "P", "P", "P", "Er", "Ga", "Ga", "Ga", "Ga", "Ga", "As", "As", "As", "As", "As", "Er", "Er", "Er", "Er", "Er", "Er", "Er", "Er", "Er", "Er", "Si", "Si", "Si", "Si", "Si", "Si", "Si", "Si", "Si", "Si", "Er", "Er", "Er", "Er", "Er", "Er", "Er", "Er", "Er", "Er", "Si", "Si", "Si", "Si", "Si"], "cartesian_positions_angstrom": [[-5.749, -4.823, -17.07], [-4.96, 0.698, -17.066], [-8.126, -1.67, -17.038], [-11.24, -4.038, -17.022], [-2.595, -2.468, -17.032], [-5.362, -2.061, -16.391], [-2.204, 0.286, -16.339], [-8.494, -4.42, -16.31], [-7.705, 1.064, -16.299], [-3.009, -5.211, -16.294], [-5.74, -4.798, -13.958], [-2.67, -2.453, -13.878], [-11.227, -4.023, -13.886], [-4.962, 0.654, -13.834], [-8.131, -1.691, -13.794], [-5.398, -2.055, -13.681], [-2.177, 0.295, -13.584], [-8.459, -4.446, -13.479], [-7.776, 1.062, -13.456], [-3.026, -5.167, -13.409], [-4.448, -4.153, -11.352], [-7.179, -4.11, -11.339], [-7.222, 0.216, -11.204], [-4.77, 0.008, -11.037], [-10.658, -3.82, -11.031], [-1.94, 0.128, -10.869], [-7.87, -1.992, -10.088], [-3.882, -2.079, -9.941], [-7.887, 2.035, -9.732], [-7.857, -5.851, -9.68], [-3.949, -5.868, -9.663], [-5.923, -1.954, -8.467], [-9.745, -1.982, -8.371], [-1.994, -2.042, -8.267], [-5.939, 1.992, -8.233], [-5.909, -5.863, -8.158], [-9.811, -3.895, -6.957], [-1.952, -3.982, -6.966], [-5.905, -3.859, -6.967], [-5.896, -0.035, -7.006], [-1.979, -0.04, -6.95], [-7.861, -3.931, -5.61], [-7.861, 0.0, -5.61], [-3.93, -3.931, -5.61], [-3.93, 0.0, -5.61], [0.0, 0.0, -5.61], [-7.861, -1.965, -4.171], [-7.861, 1.965, -4.171], [-3.93, -1.965, -4.171], [-3.93, 1.965, -4.171], [-3.93, -5.896, -4.171], [-9.826, -1.965, -2.731], [-1.965, -1.965, -2.731], [-5.896, -1.965, -2.731], [-5.896, 1.965, -2.731], [-5.896, -5.896, -2.731], [-9.826, -3.931, -1.39], [-1.965, -3.931, -1.39], [-5.896, -3.931, -1.39], [-5.896, 0.0, -1.39], [-1.965, 0.0, -1.39], [-7.861, -3.931, -0.048], [-7.861, 0.0, -0.048], [-3.93, -3.931, -0.048], [-3.93, 0.0, -0.048], [0.0, 0.0, -0.048], [-7.861, -1.965, 1.39], [-7.861, 1.965, 1.39], [-3.93, -1.965, 1.39], [-3.93, 1.965, 1.39], [-3.93, -5.896, 1.39], [-9.826, -1.965, 2.83], [-1.965, -1.965, 2.83], [-5.896, -1.965, 2.83], [-5.896, 1.965, 2.83], [-5.896, -5.896, 2.83], [-9.826, -3.931, 4.172], [-1.965, -3.931, 4.172], [-5.896, -3.931, 4.172], [-5.896, 0.0, 4.172], [-1.965, 0.0, 4.172], [-7.861, -3.931, 5.513], [-7.861, 0.0, 5.513], [-3.93, -3.931, 5.513], [-3.93, 0.0, 5.513], [0.0, 0.0, 5.513], [-7.846, -1.96, 6.96], [-7.902, 1.962, 6.975], [-3.889, -1.964, 6.977], [-3.945, 1.958, 6.958], [-3.932, -5.897, 6.983], [-9.788, -1.947, 8.371], [-5.936, -5.914, 8.373], [-5.923, 1.973, 8.347], [-5.868, -1.976, 8.35], [-1.964, -1.965, 8.484], [-5.896, -0.002, 9.683], [-5.869, -3.93, 9.728], [-9.844, -3.937, 9.727], [-1.986, -3.916, 9.991], [-1.944, -0.013, 9.986], [-3.928, -5.904, 10.809], [-7.856, -3.936, 11.156], [-4.052, -0.326, 11.141], [-7.735, 0.324, 11.144], [-7.672, 2.936, 11.256], [-4.109, -2.943, 11.251], [-10.654, -3.487, 13.271], [-7.433, -1.168, 13.248], [-5.056, -4.392, 13.271], [-4.345, 1.152, 13.255], [-1.957, -1.971, 13.574], [-1.611, 0.752, 13.948], [-10.165, -0.766, 13.944], [-7.855, -3.938, 13.919], [-4.698, -1.596, 13.936], [-7.082, 1.578, 13.94], [-5.1, -4.326, 16.27], [-10.604, -3.552, 16.272], [-4.312, 1.171, 16.273], [-7.462, -1.187, 16.273], [-1.956, -1.975, 16.372], [-10.21, -0.807, 17.004], [-5.493, -7.069, 17.003], [-7.851, -3.937, 17.004], [-7.054, 1.561, 17.021], [-4.719, -1.575, 17.021], [-8.632, 0.371, 18.591], [-3.142, -0.384, 18.589], [-5.49, 2.743, 18.566], [-3.922, -5.902, 18.556], [-6.283, -2.753, 18.566], [-8.242, 3.137, 19.366], [-6.67, -5.501, 19.362], [-9.034, -2.374, 19.365], [-3.531, -3.153, 19.367], [-5.886, -0.006, 19.373], [-8.634, 0.374, 21.637], [-3.139, -0.392, 21.633], [-5.496, 2.742, 21.637], [-3.915, -5.905, 21.63], [-6.277, -2.748, 21.632], [-8.239, 3.127, 22.408], [-6.677, -5.491, 22.404], [-9.023, -2.376, 22.431], [-3.527, -3.145, 22.412], [-5.888, -0.002, 22.44]]}, "structure_relaxed_in_r2scan": {"lattice_angstrom": [[-7.861, 3.931, 0.0], [-3.93, -7.861, 0.0], [3.785, 2.838, 40.767]], "species": ["Si", "Si", "Si", "Si", "Si", "Er", "Er", "Er", "Er", "Er", "Er", "Er", "Er", "Er", "Er", "P", "P", "P", "P", "P", "Ga", "Ga", "Ga", "Ga", "Ga", "Er", "As", "As", "As", "As", "As", "Ga", "Ga", "Ga", "Ga", "Ga", "P", "P", "P", "P", "P", "Ga", "Ga", "Ga", "Ga", "Ga", "As", "As", "As", "As", "As", "Ga", "Ga", "Ga", "Ga", "Ga", "P", "P", "P", "P", "P", "Ga", "Ga", "Ga", "Ga", "Ga", "As", "As", "As", "As", "As", "Ga", "Ga", "Ga", "Ga", "Ga", "P", "P", "P", "P", "P", "Ga", "Ga", "Ga", "Ga", "Ga", "As", "As", "As", "As", "As", "Ga", "Ga", "Ga", "Ga", "Ga", "P", "P", "P", "P", "P", "Er", "Ga", "Ga", "Ga", "Ga", "Ga", "As", "As", "As", "As", "As", "Er", "Er", "Er", "Er", "Er", "Er", "Er", "Er", "Er", "Er", "Si", "Si", "Si", "Si", "Si", "Si", "Si", "Si", "Si", "Si", "Er", "Er", "Er", "Er", "Er", "Er", "Er", "Er", "Er", "Er", "Si", "Si", "Si", "Si", "Si"], "cartesian_positions_angstrom": [[-5.751, -4.816, -16.933], [-4.957, 0.7, -16.92], [-8.11, -1.655, -16.906], [-11.236, -4.029, -16.921], [-2.596, -2.464, -16.922], [-5.359, -2.057, -16.303], [-2.195, 0.295, -16.293], [-8.494, -4.41, -16.239], [-7.703, 1.081, -16.236], [-3.002, -5.202, -16.24], [-5.742, -4.779, -13.912], [-2.67, -2.452, -13.864], [-11.217, -4.012, -13.861], [-4.982, 0.681, -13.844], [-8.123, -1.678, -13.784], [-5.392, -2.034, -13.604], [-2.173, 0.308, -13.605], [-8.467, -4.422, -13.451], [-7.783, 1.081, -13.445], [-3.006, -5.181, -13.444], [-4.46, -4.118, -11.386], [-7.225, -4.128, -11.323], [-7.206, 0.238, -11.228], [-4.743, -0.117, -11.164], [-10.798, -3.786, -11.08], [-1.94, 0.116, -10.941], [-7.87, -1.986, -10.069], [-3.886, -2.09, -9.892], [-7.873, 2.056, -9.715], [-7.841, -5.926, -9.701], [-3.977, -5.859, -9.664], [-5.929, -1.96, -8.454], [-9.757, -1.992, -8.398], [-1.977, -2.038, -8.273], [-5.904, 1.986, -8.255], [-5.927, -5.863, -8.178], [-9.811, -3.905, -6.952], [-1.956, -3.989, -6.956], [-5.902, -3.864, -6.946], [-5.898, -0.028, -6.987], [-1.974, -0.033, -6.939], [-7.861, -3.931, -5.61], [-7.861, 0.0, -5.61], [-3.93, -3.931, -5.61], [-3.93, 0.0, -5.61], [0.0, 0.0, -5.61], [-7.861, -1.965, -4.171], [-7.861, 1.965, -4.171], [-3.93, -1.965, -4.171], [-3.93, 1.965, -4.171], [-3.93, -5.896, -4.171], [-9.826, -1.965, -2.731], [-1.965, -1.965, -2.731], [-5.896, -1.965, -2.731], [-5.896, 1.965, -2.731], [-5.896, -5.896, -2.731], [-9.826, -3.931, -1.39], [-1.965, -3.931, -1.39], [-5.896, -3.931, -1.39], [-5.896, 0.0, -1.39], [-1.965, 0.0, -1.39], [-7.861, -3.931, -0.048], [-7.861, 0.0, -0.048], [-3.93, -3.931, -0.048], [-3.93, 0.0, -0.048], [0.0, 0.0, -0.048], [-7.861, -1.965, 1.39], [-7.861, 1.965, 1.39], [-3.93, -1.965, 1.39], [-3.93, 1.965, 1.39], [-3.93, -5.896, 1.39], [-9.826, -1.965, 2.83], [-1.965, -1.965, 2.83], [-5.896, -1.965, 2.83], [-5.896, 1.965, 2.83], [-5.896, -5.896, 2.83], [-9.826, -3.931, 4.172], [-1.965, -3.931, 4.172], [-5.896, -3.931, 4.172], [-5.896, 0.0, 4.172], [-1.965, 0.0, 4.172], [-7.861, -3.931, 5.513], [-7.861, 0.0, 5.513], [-3.93, -3.931, 5.513], [-3.93, 0.0, 5.513], [0.0, 0.0, 5.513], [-7.838, -1.963, 6.954], [-7.902, 1.963, 6.975], [-3.89, -1.963, 6.975], [-3.954, 1.962, 6.953], [-3.932, -5.896, 6.965], [-9.795, -1.952, 8.395], [-5.929, -5.91, 8.395], [-5.927, 1.992, 8.39], [-5.864, -1.996, 8.39], [-1.965, -1.966, 8.513], [-5.895, -0.002, 9.685], [-5.828, -3.957, 9.757], [-9.891, -3.909, 9.757], [-1.974, -3.947, 9.973], [-1.955, 0.016, 9.971], [-3.93, -5.901, 10.954], [-7.86, -3.935, 11.141], [-4.056, -0.294, 11.17], [-7.733, 0.291, 11.17], [-7.794, 2.929, 11.349], [-3.99, -2.935, 11.352], [-10.647, -3.46, 13.365], [-7.447, -1.167, 13.269], [-5.068, -4.416, 13.366], [-4.34, 1.154, 13.272], [-1.963, -1.973, 13.526], [-1.623, 0.737, 14.002], [-10.163, -0.752, 14.005], [-7.857, -3.938, 13.91], [-4.703, -1.598, 13.94], [-7.083, 1.584, 13.942], [-5.107, -4.329, 16.268], [-10.606, -3.546, 16.267], [-4.302, 1.178, 16.253], [-7.48, -1.19, 16.253], [-1.96, -1.973, 16.344], [-10.216, -0.803, 16.961], [-5.497, -7.074, 16.96], [-7.857, -3.937, 16.945], [-7.062, 1.553, 16.939], [-4.719, -1.568, 16.938], [-8.63, 0.376, 18.566], [-3.15, -0.39, 18.564], [-5.493, 2.741, 18.549], [-3.924, -5.903, 18.56], [-6.29, -2.753, 18.546], [-8.243, 3.137, 19.278], [-6.671, -5.505, 19.279], [-9.039, -2.37, 19.278], [-3.537, -3.15, 19.279], [-5.89, -0.007, 19.284], [-8.638, 0.382, 21.526], [-3.144, -0.393, 21.533], [-5.501, 2.74, 21.532], [-3.921, -5.905, 21.522], [-6.276, -2.753, 21.531], [-8.244, 3.129, 22.244], [-6.687, -5.497, 22.246], [-9.019, -2.376, 22.243], [-3.533, -3.144, 22.246], [-5.893, -0.007, 22.261]]}}, {"contact_face": "(010)", "contact_strains_percent": [3.6, -6.9], "area_angstrom2": 61.8, "formula": "As19Er26Ga36P20Si16", "electron_barrier_eV": 0.71, "hole_barrier_eV": 1.1, "interface_energy_J_per_m2": -0.77, "rough_electron_barriers_at_the_semiconductors_upper_and_lower_faces_from_the_field_in_its_middle_eV": [0.49, 0.93], "depth_of_the_deepest_atom_whose_bonding_differs_from_the_bulks_angstrom": 5.5, "k_mesh": [4, 4, 1], "largest_force_eV_per_angstrom": 0.044, "relaxation_settled": true, "thickest_mixed_layer_angstrom": 3.3, "contact_atoms": 42, "contact_atoms_over_3.6_angstrom_from_the_semiconductors": 24, "structure_from_the_learned_potential": {"lattice_angstrom": [[7.861, 0.0, 0.0], [0.0, 7.861, 0.0], [-1.969, -3.525, 40.606]], "species": ["Si", "Si", "Si", "Si", "Er", "Er", "Er", "Er", "Er", "Er", "Er", "Er", "P", "P", "P", "P", "Ga", "Ga", "Ga", "Ga", "As", "As", "As", "As", "Ga", "Ga", "Ga", "Ga", "P", "P", "P", "P", "Ga", "Ga", "Ga", "Ga", "As", "As", "As", "As", "Ga", "Ga", "Ga", "Ga", "P", "P", "P", "P", "Ga", "Ga", "Ga", "Ga", "As", "As", "As", "As", "Ga", "Ga", "Ga", "Ga", "P", "P", "P", "P", "Ga", "Ga", "Ga", "Ga", "As", "As", "As", "As", "Ga", "Ga", "Ga", "Ga", "Ga", "P", "P", "Er", "P", "P", "Er", "Ga", "Ga", "As", "Er", "Er", "As", "Er", "As", "Ga", "Er", "Er", "Er", "Er", "Er", "Si", "Si", "Si", "Si", "Si", "Si", "Si", "Si", "Er", "Er", "Er", "Er", "Er", "Er", "Er", "Er", "Si", "Si", "Si", "Si"], "cartesian_positions_angstrom": [[5.9, 5.749, -16.799], [1.969, 1.82, -16.798], [5.899, 1.823, -16.785], [1.969, 5.752, -16.788], [0.006, 7.716, -16.118], [3.937, 3.787, -16.118], [0.004, 3.786, -16.118], [3.934, 7.716, -16.118], [5.896, 1.846, -13.681], [1.966, 5.776, -13.681], [1.965, 1.77, -13.651], [5.895, 5.7, -13.652], [3.873, 3.779, -13.345], [7.803, 7.71, -13.345], [3.986, 7.709, -13.346], [0.055, 3.779, -13.346], [4.604, 3.932, -11.061], [7.179, 3.93, -11.062], [0.674, 7.863, -11.061], [3.249, 7.861, -11.062], [0.014, 5.895, -9.773], [3.919, 5.896, -9.77], [3.944, 1.965, -9.772], [7.85, 1.966, -9.77], [5.896, 5.956, -8.315], [1.966, 2.024, -8.314], [1.965, 5.836, -8.292], [5.896, 1.905, -8.292], [5.895, -0.008, -6.926], [5.896, 3.934, -7.0], [1.965, 7.863, -6.999], [1.965, 3.924, -6.926], [0.0, 0.0, -5.61], [7.861, 3.931, -5.61], [3.93, 7.862, -5.61], [3.93, 3.931, -5.61], [0.0, 1.965, -4.171], [0.0, 5.896, -4.171], [3.93, 1.965, -4.171], [3.93, 5.896, -4.171], [5.896, 1.965, -2.731], [5.896, 5.896, -2.731], [1.965, 1.965, -2.731], [1.965, 5.896, -2.731], [5.896, 0.0, -1.39], [5.896, 3.931, -1.39], [1.965, 7.862, -1.39], [1.965, 3.931, -1.39], [0.0, 0.0, -0.048], [7.861, 3.931, -0.048], [3.93, 7.862, -0.048], [3.93, 3.931, -0.048], [0.0, 1.965, 1.39], [0.0, 5.896, 1.39], [3.93, 1.965, 1.39], [3.93, 5.896, 1.39], [5.896, 1.965, 2.83], [5.896, 5.896, 2.83], [1.965, 1.965, 2.83], [1.965, 5.896, 2.83], [5.896, 0.0, 4.172], [5.896, 3.931, 4.172], [1.965, 7.862, 4.172], [1.965, 3.931, 4.172], [0.0, 0.0, 5.513], [7.861, 3.931, 5.513], [3.93, 7.862, 5.513], [3.93, 3.931, 5.513], [0.002, 1.994, 6.966], [0.004, 5.884, 7.055], [3.926, 1.987, 7.07], [3.935, 5.813, 6.99], [5.862, 7.227, 7.817], [2.002, 7.228, 7.818], [6.001, 2.085, 8.46], [1.855, 2.095, 8.469], [3.927, 5.085, 9.412], [6.042, 0.372, 10.28], [1.804, 0.38, 10.274], [-0.004, 6.019, 10.183], [1.905, 3.979, 10.062], [5.952, 3.976, 10.059], [3.931, 2.178, 10.611], [3.928, 7.012, 10.809], [7.85, 2.06, 11.11], [-0.005, 6.161, 13.063], [1.941, 4.177, 13.053], [5.911, 4.178, 13.057], [3.926, 6.147, 13.194], [1.959, 0.275, 13.326], [3.926, 2.259, 13.342], [-0.003, 2.25, 13.504], [5.892, 0.274, 13.337], [0.001, 6.122, 15.992], [3.931, 6.14, 16.058], [0.002, 2.25, 16.159], [3.931, 2.256, 16.109], [5.89, 0.24, 16.798], [1.971, 0.24, 16.802], [5.886, 4.215, 16.912], [1.974, 4.214, 16.913], [0.001, 0.236, 18.342], [0.001, 4.215, 18.412], [3.932, 0.248, 18.347], [3.931, 4.21, 18.42], [5.898, 6.171, 19.184], [5.901, 2.213, 19.166], [1.967, 6.171, 19.184], [1.965, 2.214, 19.166], [0.001, 0.26, 21.444], [0.001, 4.189, 21.447], [3.932, 0.259, 21.443], [3.932, 4.19, 21.452], [5.896, 6.156, 22.23], [5.896, 2.224, 22.223], [1.965, 6.156, 22.23], [1.965, 2.224, 22.223]]}, "structure_relaxed_in_r2scan": {"lattice_angstrom": [[7.861, 0.0, 0.0], [0.0, 7.861, 0.0], [-1.965, -3.506, 40.321]], "species": ["Si", "Si", "Si", "Si", "Er", "Er", "Er", "Er", "Er", "Er", "Er", "Er", "P", "P", "P", "P", "Ga", "Ga", "Ga", "Ga", "As", "As", "As", "As", "Ga", "Ga", "Ga", "Ga", "P", "P", "P", "P", "Ga", "Ga", "Ga", "Ga", "As", "As", "As", "As", "Ga", "Ga", "Ga", "Ga", "P", "P", "P", "P", "Ga", "Ga", "Ga", "Ga", "As", "As", "As", "As", "Ga", "Ga", "Ga", "Ga", "P", "P", "P", "P", "Ga", "Ga", "Ga", "Ga", "As", "As", "As", "As", "Ga", "Ga", "Ga", "Ga", "Ga", "P", "P", "Er", "P", "P", "Er", "Ga", "Ga", "As", "Er", "Er", "As", "Er", "As", "Ga", "Er", "Er", "Er", "Er", "Er", "Si", "Si", "Si", "Si", "Si", "Si", "Si", "Si", "Er", "Er", "Er", "Er", "Er", "Er", "Er", "Er", "Si", "Si", "Si", "Si"], "cartesian_positions_angstrom": [[5.897, 5.73, -16.667], [1.967, 1.799, -16.667], [5.897, 1.8, -16.668], [1.967, 5.732, -16.674], [0.0, 7.7, -16.09], [3.93, 3.77, -16.09], [0.004, 3.77, -16.089], [3.933, 7.7, -16.09], [5.897, 1.79, -13.731], [1.967, 5.723, -13.73], [1.967, 1.754, -13.698], [5.897, 5.688, -13.7], [3.89, 3.737, -13.345], [7.82, 7.667, -13.344], [3.974, 7.668, -13.343], [0.044, 3.737, -13.345], [4.614, 3.949, -11.09], [7.179, 3.949, -11.09], [0.684, 7.879, -11.088], [3.247, 7.88, -11.088], [0.02, 5.909, -9.774], [3.911, 5.909, -9.774], [3.95, 1.979, -9.774], [7.841, 1.979, -9.774], [5.896, 5.968, -8.326], [1.965, 2.037, -8.327], [1.965, 5.842, -8.293], [5.896, 1.912, -8.294], [5.896, 0.0, -6.921], [5.896, 3.944, -6.994], [1.966, 7.875, -6.994], [1.965, 3.93, -6.921], [0.0, 0.0, -5.61], [7.861, 3.931, -5.61], [3.93, 7.862, -5.61], [3.93, 3.931, -5.61], [0.0, 1.965, -4.171], [0.0, 5.896, -4.171], [3.93, 1.965, -4.171], [3.93, 5.896, -4.171], [5.896, 1.965, -2.731], [5.896, 5.896, -2.731], [1.965, 1.965, -2.731], [1.965, 5.896, -2.731], [5.896, 0.0, -1.39], [5.896, 3.931, -1.39], [1.965, 7.862, -1.39], [1.965, 3.931, -1.39], [0.0, 0.0, -0.048], [7.861, 3.931, -0.048], [3.93, 7.862, -0.048], [3.93, 3.931, -0.048], [0.0, 1.965, 1.39], [0.0, 5.896, 1.39], [3.93, 1.965, 1.39], [3.93, 5.896, 1.39], [5.896, 1.965, 2.83], [5.896, 5.896, 2.83], [1.965, 1.965, 2.83], [1.965, 5.896, 2.83], [5.896, 0.0, 4.172], [5.896, 3.931, 4.172], [1.965, 7.862, 4.172], [1.965, 3.931, 4.172], [0.0, 0.0, 5.513], [7.861, 3.931, 5.513], [3.93, 7.862, 5.513], [3.93, 3.931, 5.513], [0.0, 2.012, 6.979], [0.002, 5.85, 7.06], [3.921, 1.999, 7.076], [3.931, 5.796, 7.042], [5.888, 7.241, 7.734], [1.976, 7.243, 7.741], [5.997, 2.084, 8.495], [1.851, 2.107, 8.511], [3.936, 5.106, 9.5], [6.065, 0.327, 10.315], [1.788, 0.338, 10.314], [-0.0, 5.997, 10.231], [1.912, 3.99, 10.142], [5.958, 3.98, 10.137], [3.932, 2.182, 10.58], [3.929, 7.035, 10.918], [7.851, 1.963, 11.133], [0.0, 6.111, 13.116], [1.946, 4.14, 13.065], [5.916, 4.14, 13.062], [3.931, 6.09, 13.224], [1.968, 0.231, 13.295], [3.931, 2.212, 13.298], [-0.0, 2.194, 13.51], [5.893, 0.231, 13.297], [0.002, 6.135, 15.977], [3.932, 6.154, 16.028], [0.002, 2.236, 16.136], [3.932, 2.243, 16.051], [5.889, 0.247, 16.712], [1.975, 0.247, 16.712], [5.888, 4.209, 16.765], [1.976, 4.209, 16.764], [0.002, 0.232, 18.311], [0.002, 4.214, 18.34], [3.932, 0.248, 18.288], [3.932, 4.205, 18.325], [5.894, 6.164, 19.052], [5.893, 2.218, 19.042], [1.97, 6.164, 19.052], [1.972, 2.219, 19.042], [0.002, 0.255, 21.296], [0.002, 4.19, 21.304], [3.932, 0.259, 21.302], [3.932, 4.19, 21.308], [5.897, 6.158, 21.964], [5.898, 2.223, 21.958], [1.968, 6.158, 21.964], [1.966, 2.223, 21.957]]}}], "notes_on_the_results": {"notes": ["in cells 1 and 2 the two interfaces together are rich in the semiconductor's anions, as the search could choose among a face's endings and add atoms; a real contact with fewer to draw on could have another barrier", "in all of its cells the two crystals have mixed, so the interface isn't abrupt: the barrier there is that of the mixed layer found, and not of the contact's own crystal and face, and the interface energy includes the heat of that reaction, as far as this thin cell and short search let it go", "the search could add or remove atoms at the chemical potentials given, as if from a reservoir, and the interface energy includes what that gained; had the two crystals been their only source, with pure elements left over or the alloy's proportions shifted, the same cells would give 0.50 J/m², or less if those elements reacted in turn", "along (001) this ordered alloy is a stack of pure planes, and the search tried only three of each face's four endings, so which parent compound's layer meets the contact, and a surplus of up to a plane, may come from that limit or from only a slight preference"]}, "run_times": ["structure search with the learned potential PET-MAD, 6 runs (112 to 173 atoms): 482 to 884 s each on 16 vCPUs (AMD EPYC, Intel Xeon).", "r²SCAN relaxation in our DFT code, 2 runs (117 to 147 atoms): 148 to 169 s each on 16 vCPUs (AMD EPYC, Intel Xeon).", "r²SCAN single point in our DFT code (147 atoms): 2,156 s on 16 vCPUs (Intel Xeon).", "r²SCAN single point in our DFT code (117 atoms): 174 s on 16 vCPUs (Intel Xeon)."]}